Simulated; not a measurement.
{"formula": "NaCo2(SeO4)2(OH)·H2O", "space_group": "Cm", "property": "altermagnetism and spin splitting", "method": {"name": "r²SCAN+U (U = 2.3 eV on Co)", "program": "dft", "known_error": "Its classing of a given order agreed with a second analysis for all 137 antiferromagnets in our tests, so it is as sure as the calculated order and structure."}, "notes": ["The remaining notes are on the crystal's structure and ground state.", "In our tests on oxides, the gap in r²SCAN with a U missed measured ones by 0.5 eV on average, and was about as often too wide as too narrow.", "r²SCAN+U can choose the wrong magnetic order, or give one to a crystal that really has none."], "structure": {"cell": {"a": 8.902, "b": 6.393, "c": 7.54, "beta": 114.96}, "sites": [["Na", "2a", -0.0005, 0, -0.0016], ["Co", "4b", 0.2475, 0.2471, 0.5017], ["H", "2a", 0.1824, 0, 0.7195], ["H", "2a", 0.8096, 0, 0.2727], ["H", "2a", 0.9807, 0, 0.4855], ["Se", "2a", 0.4112, 0, 0.2041], ["Se", "2a", 0.5885, 0, 0.7957], ["O", "2a", 0.149, 0, 0.5788], ["O", "2a", 0.2651, 0, 0.9845], ["O", "2a", 0.3178, 0, 0.3568], ["O", "2a", 0.6852, 0, 0.6461], ["O", "2a", 0.734, 0, 0.0163], ["O", "2a", 0.8462, 0, 0.4149], ["O", "4b", 0.028, 0.2877, 0.2472], ["O", "4b", 0.4725, 0.2127, 0.7512]], "relaxed_in": "r²SCAN+U (U = 2.3 eV on Co)", "starting_structure": "a calculated one from the Materials Project"}, "values": {"is_altermagnet": false, "largest_spin_moment_within_a_sphere_μB": 2.59, "best_other_order_less_best_altermagnet_meV_per_magnetic_atom": -1.1}, "ground_state": {"method": "r²SCAN+U", "program": "dft", "energy_above_hull_meV_per_atom": 0, "magnetic_order": "antiferromagnetic"}, "notes_on_the_results": {"notes": ["In the calculated order, spins are opposed in all of the Co–Co pairs at 3.16 Å and in all at 3.23 Å. The real crystal's pattern can be another.", "It isn't an altermagnet, since a translation takes one spin's atoms to the other's, which makes the two spins' bands the same at every k-point. Of the orders that were searched, the best altermagnet lies 1.1 meV per Co higher. That compares the best order of each sort on the structure and k-points of the search's rougher runs, and so leaves out what each gains by relaxing."]}}